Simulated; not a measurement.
{"formula": "FeNi2Pt3", "space_group": "Cmmm", "property": "electric field gradients and quadrupole couplings", "method": {"name": "r²SCAN", "program": "our DFT code", "known_error": "These runs use our DFT code's usual PAW data, as the ground state did."}, "notes": ["The gradients are for atoms at rest. Vzz is the tensor's principal value of largest size. A coupling is the size of eQVzz/h, for the isotope's tabulated quadrupole moment Q (Stone, IAEA, INDC(NDS)-0833, 2021). A site's number counts its element's sites in the structure's order.", "Spin–orbit coupling is left out, which can move the gradients at and beside Pt. In our tests it moved some heavy elements' by next to nothing, and Bi's in Bi₂Se₃ by over half.", "The gradients are those of the magnetic state, whose order, uneven filling of the orbitals or slight distortion can give a site a gradient or an asymmetry that the structure's symmetry forbids. Where it makes a site's atoms differ, the largest is given. An NQR line leaves out the hyperfine field of that order, which would split it.", "The remaining notes are on the crystal's structure and ground state.", "r²SCAN puts the magnetic metals Cr, Fe and Co too low in energy beside many of their compounds, so one that has been made can seem unstable, most of all where that element is among its competing phases.", "r²SCAN can give a metal moments that are too large, or that the real one lacks, and can choose the wrong order."], "caution": "Some of these results are doubtful; see the notes after them.", "structure": {"cell": {"a": 3.851, "b": 11.576, "c": 7.21}, "sites": [["Fe", "4i", 0, 0.3414, 0], ["Ni", "2a", 0, 0, 0], ["Ni", "2d", 0, 0, 0.5], ["Ni", "4j", 0, 0.3279, 0.5], ["Pt", "4l", 0, 0.5, 0.2564], ["Pt", "8n", 0, 0.1669, 0.246]], "relaxed_in": "r²SCAN", "starting_structure": "a calculated one from the Alexandria database"}, "values": {"sites": {"Fe": {"Vzz_1e21_V_per_m2": -1.63, "asymmetry": 0.55}, "Ni1": {"Vzz_1e21_V_per_m2": 1.84, "asymmetry": 0.05, "isotope": "61Ni", "quadrupole_coupling_size_MHz": 7.21, "highest_NQR_line_MHz": 3.61}, "Ni2": {"Vzz_1e21_V_per_m2": -1.75, "asymmetry": 0.76, "isotope": "61Ni", "quadrupole_coupling_size_MHz": 6.87, "highest_NQR_line_MHz": 3.75}, "Ni3": {"Vzz_1e21_V_per_m2": -3.87, "asymmetry": 0.7, "isotope": "61Ni", "quadrupole_coupling_size_MHz": 15.2, "highest_NQR_line_MHz": 8.17}, "Pt1": {"Vzz_1e21_V_per_m2": 7.43, "asymmetry": 0.28, "Vzz_axis": "along c"}, "Pt2": {"Vzz_1e21_V_per_m2": 7.77, "asymmetry": 0.13, "Vzz_axis": "along c"}}}, "ground_state": {"method": "r²SCAN", "program": "our DFT code", "energy_above_hull_meV_per_atom": 22, "magnetic_order": "ferromagnetic"}, "notes_on_the_results": {"notes": ["By Löwdin's projections in our DFT code, Pt1's d orbitals hold 9.05 electrons, and dxy + dx²−y² − (dxz + dyz)/2 − dz² is −0.08, with z along the axis of Vzz; Pt2's d orbitals hold 9.04 electrons, and dxy + dx²−y² − (dxz + dyz)/2 − dz² is −0.08, with z along the axis of Vzz. These counts move charge from anions to cations, so they compare only between sites with like neighbours, and to about 0.03 electron. A positive imbalance makes Vzz more positive, but uneven p orbitals, which aren't counted, often outweigh it.", "The gradient at Pt1 and Pt2 is what is left of large parts that cancel.", "The gradient at Ni1, Ni2 and Ni3 is less sure than the known error says. In our repeats of gradients over 0.3 × 10²¹ V/m² that passed our other checks, our DFT code's and VASP's sizes differed by over a quarter at 17 of 48 sites of Ni, against 4% of the sites of most other elements.", "At Fe, Ni1, Ni2 and Ni3, a coarser mesh of k-points may change the gradient by up to a quarter, or by 0.04 × 10²¹ V/m² where it is small.", "We haven't compared a gradient at Pt1 and Pt2 with measurement, so the known error doesn't cover it."]}, "run_times": {"this_property": ["Our DFT code, r²SCAN single point with electric field gradients (12 atoms, 1,152 k-points, spin-polarised): 2.8 min on 16 vCPUs (Intel Xeon).", "Our DFT code, r²SCAN single point with electric field gradients on a coarser k-mesh as a check (12 atoms, 540 k-points, spin-polarised): 4.6 min on 4 vCPUs (Intel Xeon).", "Our DFT code, r²SCAN single point (12 atoms, 540 k-points, spin-polarised): 59 s on 16 vCPUs (AMD EPYC).", "Together these used 79 vCPU-minutes."]}}